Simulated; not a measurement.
{"formula": "CsRb2Ge2I7", "space_group": "C2/m", "property": "electric field gradients and quadrupole couplings", "method": {"name": "r²SCAN+rVV10", "program": "dft", "known_error": "In our tests on 74 crystals, 83 quadrupole couplings of various elements lay typically 10% from the measured ones, and within 25% four times in five, though small ones can be far off."}, "notes": ["The gradients are for atoms at rest. Vzz is the tensor's principal value of largest size. A coupling is the size of eQVzz/h, for the isotope's tabulated quadrupole moment Q (Stone, IAEA, INDC(NDS)-0833, 2021). A site's number counts its element's sites in the structure's order.", "Spin–orbit coupling is left out, which can move the gradients at and beside I. In our tests it moved some heavy elements' by next to nothing, and Bi's in Bi₂Se₃ by over half.", "The remaining notes are on the crystal's structure and ground state.", "With spin–orbit coupling a gap in r²SCAN+rVV10 is usually too narrow, so it needn't be nearer the real one than the gap without."], "caution": "The crystal's structure or ground state is in some doubt; see the notes after the results.", "structure": {"cell": {"a": 8.328, "b": 8.255, "c": 15.437, "beta": 104.73}, "sites": [["Cs", "2a", 0, 0, 0], ["Rb", "4i", 0.1669, 0, 0.3582], ["Ge", "4i", 0.3854, 0, 0.7953], ["I", "2b", 0, 0.5, 0], ["I", "4i", 0.3028, 0, 0.5999], ["I", "8j", 0.1614, 0.2498, 0.8037]], "relaxed_in": "r²SCAN+rVV10", "starting_structure": "a calculated one from the Alexandria database"}, "values": {"sites": {"Cs": {"Vzz_1e21_V_per_m2": 1.54, "asymmetry": 0.24, "isotope": "133Cs", "quadrupole_coupling_size_MHz": 0.128, "highest_NQR_line_MHz": 0.027}, "Rb": {"Vzz_1e21_V_per_m2": -1.14, "asymmetry": 0.1, "isotope": "87Rb", "quadrupole_coupling_size_MHz": 3.68, "highest_NQR_line_MHz": 1.84}, "Ge": {"Vzz_1e21_V_per_m2": 1.21, "asymmetry": 0.51, "isotope": "73Ge", "quadrupole_coupling_size_MHz": 5.72, "highest_NQR_line_MHz": 0.933}, "I1": {"Vzz_1e21_V_per_m2": 38.0, "asymmetry": 0.0, "Vzz_axis": "towards a neighbouring Ge", "isotope": "127I", "quadrupole_coupling_size_MHz": 632, "highest_NQR_line_MHz": 190}, "I2": {"Vzz_1e21_V_per_m2": 29.8, "asymmetry": 0.0, "Vzz_axis": "towards a neighbouring Ge", "isotope": "127I", "quadrupole_coupling_size_MHz": 497, "highest_NQR_line_MHz": 149}, "I3": {"Vzz_1e21_V_per_m2": 47.0, "asymmetry": 0.1, "Vzz_axis": "towards a neighbouring Ge", "isotope": "127I", "quadrupole_coupling_size_MHz": 782, "highest_NQR_line_MHz": 234}}}, "ground_state": {"method": "r²SCAN+rVV10", "program": "dft", "energy_above_hull_meV_per_atom": 19, "magnetic_order": "none"}, "notes_on_the_results": {"notes": ["By Löwdin's projections, I1's p orbital along the axis of Vzz holds 1.57 electrons, and the two across it 1.87 each on average; I2's p orbital along the axis of Vzz holds 1.65 electrons, and the two across it 1.93 each on average; I3's p orbital along the axis of Vzz holds 1.49 electrons, and the two across it 1.89 each on average. These counts move charge from anions to cations, so they compare only between sites with like neighbours, and to about 0.03 electron. In our tests such counts followed large changes of a gradient, but not always those of about 10%.", "The remaining notes are on the crystal's structure and ground state.", "At its size, the gap in r²SCAN+rVV10 is typically 20 to 40% too narrow, by our tests, and can be under half the real one."]}, "run_times": {"this_property": ["r²SCAN+rVV10 single point with electric field gradients (12 atoms, 96 k-points): 15 s on 16 vCPUs (Intel Xeon).", "r²SCAN+rVV10 single point (12 atoms, 96 k-points): 17 s on 16 vCPUs (Intel Xeon).", "Together these used 8.5 vCPU-minutes."]}}